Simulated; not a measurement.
{"formula": "Ag7Au2Al2", "space_group": "C2/m", "property": "Mössbauer parameters", "of": {"nucleus": "197Au"}, "method": {"name": "r²SCAN", "program": "dft", "known_error": "Those of linear gold(I) were 11 to 38% too small, and those of square-planar gold(III) up to 1.9 mm/s off, most of all where the measured one is near zero."}, "notes": ["Spin–orbit coupling is left out, which can move the gradients at and beside Au. In our tests it moved some heavy elements' by next to nothing, and Bi's in Bi₂Se₃ by over half."], "structure": {"cell": {"a": 5.577, "b": 8.161, "c": 8.35, "beta": 92.55}, "sites": [["Ag", "2a", 0, 0, 0], ["Ag", "4i", 0.2507, 0, 0.709], ["Ag", "8j", 0.1244, 0.3104, 0.8562], ["Au", "4h", 0, 0.2543, 0.5], ["Al", "4i", 0.2278, 0, 0.3782]], "relaxed_in": "r²SCAN", "starting_structure": "a calculated one from the Alexandria database"}, "values": {"sites": {"Au": {"isomer_shift_mm_per_s": null, "quadrupole_splitting_mm_per_s": -1.91, "Vzz_1e21_V_per_m2": -17.3, "asymmetry": 0.51, "Vzz_axis": "towards a neighbouring Au"}}}, "ground_state": {"method": "r²SCAN", "program": "dft", "energy_above_hull_meV_per_atom": 74, "magnetic_order": "none"}, "notes_on_the_results": {"notes": ["The parameters are for atoms at rest. Velocities are for the γ ray of 77.3 keV. The splitting has the sign of eQVzz, for the ground level's tabulated quadrupole moment Q of +547 mb (Stone, IAEA, INDC(NDS)-0833, 2021).", "At Au the isomer shift comes out as +2.45 mm/s.", "By Löwdin's projections in the DFT code, Au's d orbitals hold 9.66 electrons, and dxy + dx²−y² − (dxz + dyz)/2 − dz² is +0.02, with z along the axis of Vzz. These counts move charge from anions to cations, so they compare only between sites with like neighbours, and to about 0.03 electron. A positive imbalance makes Vzz more positive, but uneven p orbitals, which aren't counted, often outweigh it.", "The isomer shift is against a source in Pt, from the density at the nucleus by a straight line that is fitted to the measured shifts of 12 sites. It misses those by nearly a fifth of their range, so the shift isn't given as a value."]}, "run_times": {"this_property": ["r²SCAN single point with electric field gradients (11 atoms, 1,024 k-points): 58 s on 16 vCPUs (Intel Xeon).", "r²SCAN single point with electric field gradients on a coarser k-mesh as a check (11 atoms, 486 k-points): 55 s on 4 vCPUs (Intel Xeon).", "r²SCAN single point (11 atoms, 486 k-points): 21 s on 16 vCPUs (AMD EPYC).", "Together these used 25 vCPU-minutes."]}}